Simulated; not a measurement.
{"formula": "RbNaRhCl6", "space_group": "P312", "property": "altermagnetism and spin splitting", "method": {"name": "r²SCAN+rVV10", "program": "dft", "known_error": "Its classing of a given order agreed with a second analysis for all 137 antiferromagnets in our tests, so it is as sure as the calculated order and structure."}, "notes": ["These values belong to the calculated collinear order, which may well not be the real one, and another order would have others.", "The remaining notes are on the crystal's structure and ground state.", "Without a U, the gap in r²SCAN+rVV10 of a compound with moments on an open d shell can be several times too narrow.", "r²SCAN+rVV10 can choose the wrong magnetic order, or give one to a crystal that really has none."], "caution": "The crystal's structure or ground state is in some doubt; see the notes after the results.", "structure": {"cell": {"a": 6.709, "c": 6.842}, "sites": [["Rb", "1a", 0, 0, 0], ["Na", "1d", "1/3", "2/3", 0.5], ["Rh", "1f", "2/3", "1/3", 0.5], ["Cl", "6l", 0.3875, 0.0471, 0.6963]], "relaxed_in": "r²SCAN+rVV10", "starting_structure": "a calculated one from the Alexandria database"}, "values": {"is_altermagnet": false, "largest_spin_moment_within_a_sphere_μB": 0.59}, "ground_state": {"method": "r²SCAN+rVV10", "program": "dft", "energy_above_hull_meV_per_atom": 99, "magnetic_order": "antiferromagnetic", "kind_of_order_is_decided_in_this_method": false}, "notes_on_the_results": {"notes": ["In the calculated order, spins are parallel out to 6.71 Å, and opposed in all of the Rh–Rh pairs at 6.84 Å and in all at 9.58 Å. The real crystal's pattern can be another.", "It isn't an altermagnet, since a translation takes one spin's atoms to the other's, which makes the two spins' bands the same at every k-point. None of the orders that were searched is one.", "The remaining notes are on the crystal's structure and ground state.", "The magnetic order is undecided, since the lowest states are too close to rank with confidence.", "The Rh ions lie on a symmetry axis and, by a rough count from the net moment, may have their d level partly filled. Uniform strains that split it led to no clearly lower state, but no run started from a Jahn–Teller distortion that alternates from ion to ion. So r²SCAN+rVV10 could have missed a gap that needs such a distortion, or an order of the orbitals or charges.", "The ground state leaves out spin–orbit coupling, which is strong on Rh, and can change or remove the moments, and with them the order and any gap."]}}